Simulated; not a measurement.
{"formula": "CsTmCdTe3", "space_group": "Cmcm", "property": "a lanthanide's 4f levels, the gap with them, and whether a valence holds", "method": {"name": "r²SCAN+U on the 4f shell, starting from the crystal as relaxed in r²SCAN+rVV10", "program": "our DFT code", "settings": {"U": 5, "valence": 3}, "run_in": "r²SCAN+U, with Tm³⁺ and U = 5 eV", "in_general": "The crystal is recalculated, unmoved, with U on the 4f electrons, their spins usually parallel, without spin–orbit coupling or multiplets. Gaps are mostly too narrow: at U = 5 eV, EuO gets 0.3 eV in its measured cell, against 0.9 measured (Steeneken, arXiv:1203.6771), and less if relaxed without U. Trivalent ions' 4f levels lie too low against anions' states (empty ones by 1.5–2.5 eV in four oxides), widening Ce³⁺'s gaps. Our DFT code or VASP gives the states and their weights on the 4f shell, and our own scripts steer the shell to its valence and read the levels from those weights.", "caveats": ["This method tends to put a trivalent ion's 4f levels too low against an anion's states. At U = 5 eV, measured gaps put that error at 1.5 to 2.5 eV for the empty levels of four oxides. Filled levels seem at least as far off, and the error may be different beside other anions.", "The U of 5 eV was chosen here among published values, partly by the measured gaps of the lanthanides' sesquioxides, which may have included this crystal.", "Our PAW files hold the 4f electrons of Tm in the core, as those of a trivalent ion, so its 4f moments and levels are left out unless a method treats that shell by name."]}, "caution": "Some of these results are doubtful; see the notes after them.", "structure": {"cell": {"a": 4.453, "b": 16.736, "c": 11.683}, "sites": [["Cs", "4c", 0, 0.2509, 0.25], ["Tm", "4a", 0, 0, 0], ["Cd", "4c", 0, 0.5418, 0.25], ["Te", "4c", 0, 0.9363, 0.25], ["Te", "8f", 0, 0.3766, 0.5427]], "relaxed_in": "r²SCAN+rVV10", "starting_structure": "a measured one from the Crystallography Open Database"}, "values": {"band_gap_with_the_4f_electrons_by_r²SCAN+U_in_eV": 0.67, "position_of_the_highest_filled_4f_level_by_r²SCAN+U_in_eV": -5.8, "position_of_the_lowest_empty_4f_level_by_r²SCAN+U_in_eV": 0.7, "whether_the_4f_shell_keeps_its_valence_in_r²SCAN+U": true}, "notes_on_the_results": {"notes": ["4f levels: our DFT code calculated the crystal again in r²SCAN+U, with U − J = 5 eV on Tm's 4f electrons, which are in the valence, without spin–orbit coupling and without moving an atom. It started Tm as Tm³⁺, 4f¹², with all 4f spins parallel. Its U acts on the neutral atom's orbitals, made orthogonal to their neighbours'.", "The shell keeps that count. Its empty orbitals take 0.06 electrons more, by mixing with the neighbours' states.", "The highest filled 4f level is centred 5.8 eV below the top of the filled states that are less than half 4f, and the lowest empty one 0.7 eV above that top. This method tends to put a trivalent ion's 4f levels too low against an anion's states. At U = 5 eV, measured gaps put that error at 1.5 to 2.5 eV for the empty levels of four oxides. Filled levels seem at least as far off, and the error may be different beside other anions.", "Band gap with the 4f electrons: 0.67 eV, from states that are 0% 4f to states that are 99% 4f. Between the states that are less than half 4f, it is about 1.9 eV.", "The spin moment on Tm, by Hirshfeld's partition, is 1.99 μB, and the net spin moment 2.00 μB per formula unit. By Hund's rules the free ion has an orbital moment too, which is left out here, and which adds to the spin, for J = 6 and gJ = 7.00 μB.", "Which orbitals start filled was chosen by a search in PBEsol+U, which doesn't prove that no filling is lower. That search had to be steered to this count, so another valence may be lower.", "That search and a first r²SCAN+U run were in our DFT code. The final run began from the first one's filling, and was free to descend from it to a nearby lower state. It did so, to a filling with less symmetry.", "Our comparisons with measurement were made on an earlier build, with other PAW data, and haven't been repeated on this one."], "on_the_method": {"caveats": ["Which orbitals start filled was chosen by a search in PBEsol+U, which doesn't prove that no filling is lower. That search had to be steered to this count, so another valence may be lower."]}}, "run_times": {"this_calculation": ["Our DFT code, r²SCAN+U ground state and band edges, after a search of 4f occupations in PBEsol+U (12 atoms, 20 k-points, spin-polarised): 7.0 min on 16 vCPUs (AMD EPYC).", "Our DFT code, r²SCAN+U ground state and band edges, from the first run's 4f occupations (12 atoms, 20 k-points, spin-polarised): 64 s on 16 vCPUs (Intel Xeon).", "Together these used 2.1 vCPU-hours."]}}